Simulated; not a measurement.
{"formula": "RuCu4Zn5", "space_group": "Pmmm", "property": "Bader charges", "method": {"name": "r²SCAN, with Bader's analysis of the density", "program": "our DFT code", "known_error": "In our tests on over 100 crystals, our DFT code's and VASP's mean charges of an element differed by 0.01 e in the median, and by about 0.3 e at most, in perchlorates, where our DFT code's match a calculation with all the electrons."}, "notes": ["Sites are numbered by element in the order of the structure's list, and are given only where an element's atoms differ by 0.05 e or more.", "A Bader charge is not an oxidation state: in a salt it's usually smaller, and in an alloy it also counts how the atoms share the space.", "Our own script averages the atoms' charges, and gives any maximum of the density on a bond between two like atoms of a non-metal or metalloid to those atoms.", "Electrons between the atoms, as in an electride, count as an atom's unless the density has a maximum there.", "The remaining notes are on the crystal's structure and ground state.", "r²SCAN can give a metal moments that are too large, or that the real one lacks, and can choose the wrong order."], "caution": "The crystal's structure or ground state is in some doubt; see the notes after the results.", "structure": {"cell": {"a": 2.817, "b": 3.154, "c": 14.233}, "sites": [["Ru", "1a", 0, 0, 0], ["Cu", "2q", 0, 0, 0.2042], ["Cu", "2q", 0, 0, 0.401], ["Zn", "1h", 0.5, 0.5, 0.5], ["Zn", "2t", 0.5, 0.5, 0.106], ["Zn", "2t", 0.5, 0.5, 0.3035]], "relaxed_in": "r²SCAN", "starting_structure": "a calculated one from the Alexandria database"}, "values": {"mean_charges_e": {"Ru": -0.38, "Cu": -0.15, "Zn": 0.2}, "charges_of_unlike_sites_e": {"Zn1": 0.17, "Zn2": 0.25, "Zn3": 0.17}, "mean_basin_volumes_Å3": {"Ru": 16.4, "Cu": 12.6, "Zn": 11.9}}, "ground_state": {"method": "r²SCAN", "program": "our DFT code", "energy_above_hull_meV_per_atom": 44, "magnetic_order": "antiferromagnetic"}, "notes_on_the_results": {"notes": ["The remaining notes are on the crystal's structure and ground state.", "The crystal's relaxation began in space group P4/mmm with 10 atoms in the primitive cell, and didn't keep that symmetry.", "Against the structure on which the magnetic orders were first compared, the lowest one's relaxation strains the crystal by up to 6.0%.", "The ground state leaves out spin–orbit coupling, which is strong on Ru, and can change or remove the moments, and with them the order and any gap."]}, "run_times": {"this_property": ["Our DFT code, r²SCAN single point with Bader charges (20 atoms, 392 k-points, spin-polarised): 82 s on 16 vCPUs (AMD EPYC)."]}}